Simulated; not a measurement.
{"formula": "Ni2IrCu", "space_group": "P4/mmm", "property": "band gap", "method": {"name": "HSE06, without phonons or spin–orbit coupling", "program": "dft", "known_error": "In our tests HSE06 closed several narrow gaps, of up to 0.3 eV, and an optical one of 0.75 eV. A zero can also be false where the real crystal has a lower symmetry."}, "notes": ["The remaining notes are on the crystal's structure and ground state.", "r²SCAN can give a metal moments that are too large, or that the real one lacks, and can choose the wrong order."], "structure": {"cell": {"a": 2.621, "c": 6.879}, "sites": [["Ni", "2g", 0, 0, 0.2579], ["Ir", "1c", 0.5, 0.5, 0], ["Cu", "1d", 0.5, 0.5, 0.5]], "relaxed_in": "r²SCAN", "starting_structure": "a calculated one from the Alexandria database"}, "values": {"band_gap_eV": 0.0}, "ground_state": {"method": "r²SCAN", "program": "dft", "energy_above_hull_meV_per_atom": 61, "band_gap_eV": 0.0, "band_gap_with_spin_orbit_eV": 0.0, "magnetic_order": "antiferromagnetic"}, "notes_on_the_results": {"notes": ["HSE06's result is from a start with a U on the d or f orbitals (but none in the result), which ends 22 meV per atom below the usual start, with no atom moved."]}, "run_times": {"this_property": ["HSE06 single point with band energies (8 atoms, 162 k-points, bands at 10 k-points, spin-polarised): 12 min on 16 vCPUs (Intel Xeon).", "HSE06 single point (8 atoms, 162 k-points, spin-polarised): 30 s on 16 vCPUs (Intel Xeon).", "HSE06 single point with band energies (8 atoms, 162 k-points, bands at 10 k-points, spin-polarised): 1.9 min on 16 vCPUs (Intel Xeon).", "Together these used 3.9 vCPU-hours."]}}